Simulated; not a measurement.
{"formula": "LaPt2In3", "space_group": "P6/mmm", "property": "optical response and colour of a metal", "method": {"name": "r²SCAN", "program": "dft", "known_error": "In our tests on 21 metals, its reflectance near 633 nm missed the measured one by 4 percentage points in the median, but by 19 to 28 in copper, TiN and AuAl₂, and in an earlier test by 38 in VN."}, "notes": ["The spectrum is that of independent particles, without local fields or spin–orbit coupling. The free electrons' damping isn't calculated, but taken as 0.1 eV. The transitions between bands are smeared by 0.1 eV, and their lifetimes, which would smooth peaks and dips, are left out.", "A reflectance is a flat surface's at normal incidence, and the colour is that of its mirror reflection in daylight. They and ε are means over polarisations. The film is free-standing and has that mean ε, and the sunlight is AM1.5G. The sphere is far smaller than the wavelength, and a value for a range is a mean over photon energy. The dip is the lowest clear local minimum from 390 to 750 nm, and its place is only rough.", "r²SCAN misplaces the f levels of La, so the transitions from or to them are unreliable.", "The lowest plasmon is taken as the first energy at which ε₁ rises through zero with an ε₂ under 2, or under 5 if that zero is sharp. The strongest peak of energy loss can lie far higher. Over 8 eV ε₁ often grazes zero, so the plasmon can be many eV wide, and another zero could have counted. Its energy hasn't been tested against measurement."], "structure": {"cell": {"a": 5.887, "c": 4.442}, "sites": [["La", "1a", 0, 0, 0], ["Pt", "2c", "1/3", "2/3", 0], ["In", "3g", 0.5, 0, 0.5]], "relaxed_in": "r²SCAN", "starting_structure": "a guess, made by putting other elements into a known structure and scaling its cell"}, "values": {"unscreened_plasma_energy_of_free_electrons_eV": 5.76, "least_unscreened_plasma_energy_over_polarisations_eV": 5.68, "polarisation_of_plasmon_and_onset": "none, as they are those of the mean ε", "lowest_plasmon_eV": 11.84, "interband_onset_eV": null, "reflectance_percent": {"450 nm": 42, "550 nm": 49, "633 nm": 57, "650 nm": 57}, "permittivity_at_633_nm": {"ε1": -5.0, "ε2": 15}, "dip_in_reflectance": {"wavelength_nm": 480, "reflectance_percent": 39}, "interband_ε2": {"0.5 eV": 42, "0.75 eV": 13, "1 eV": 16, "1.25 eV": 18, "1.5 eV": 14, "2 eV": 14, "3 eV": 12, "5 eV": 7.8}, "plasmonic_quality_−ε1/ε2_at_633_nm": 0.33, "colour_CIELAB": {"L*": 76, "a*": 7, "b*": 9, "C*": 12}, "sunlight_absorbed_by_an_opaque_piece_percent": 39, "daylight_through_a_10_nm_film_percent": 38, "width_of_hyperbolic_range_eV": 0.0, "absorption_of_a_small_sphere_in_water_um2_per_um3": {"400 to 700 nm": 21, "700 to 1350 nm": 7.0}, "mean_interband_ε2_from_800_to_2500_nm": 17}, "ground_state": {"method": "r²SCAN", "program": "dft", "energy_above_hull_meV_per_atom": 133, "magnetic_order": "none"}, "notes_on_the_results": {"notes": ["The free electrons' plasma energy is 5.76 eV (5.7 across c and 5.9 along c). The mean ε₁ first rises through zero at 2.46 eV, but with an ε₂ of 9.2 that is too damped to count as a plasmon. The lowest zero that is sharp, or has little loss, is the plasmon at 11.84 eV.", "Up to 8 eV, the mean ε₂ of the transitions between bands has local peaks of 19 at 1.2 eV and 12 at 2.9 eV. It is already over 1 at 0.3 eV, the lowest energy that is looked at, so no onset is given. A clear window, in which it stays under 1 just above the plasmon, is looked for only where the plasmon lies under 5 eV.", "At 633 nm, depending on the polarisation, it reflects 56% across c and 59% along c, a contrast of 3 points.", "Between 0.5 and 5 eV, a small sphere of it in water absorbs with its most prominent peak at 2.32 eV, where its cross-section for each volume is 26 μm² per μm³ and ε is −1.1 + 8.1i for the polarisation that absorbs most. By 5 eV that cross-section has risen further, to 66. The sphere's plasmon needs ε₁ near −3.5 and a small ε₂.", "From 3.64 eV to 4.01 eV, ε₁ is negative for one polarisation and positive for another, and that is the widest of several such stretches. But to count as hyperbolic it has to be larger in size than ε₂ in both, and no such range is 0.05 eV wide. Within that stretch it comes nearest at 3.85 eV, where ε is 0.82 + 9.9i across c and −0.94 + 12i along c."]}, "run_times": {"this_property": ["r²SCAN single point with independent-particle optics (6 atoms, 640 k-points, 106 bands, k·p interpolation between the k-points): 55 s on 4 vCPUs (AMD EPYC)."]}}